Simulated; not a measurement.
{"formula": "AlAs", "crystal": "AlAs", "space_group": "F-43m", "property": "how much a point defect lowers the lattice thermal conductivity", "of": {"defect": "Ni on Al's site", "site": "4a (0, 0, 0)", "charge": 0, "unpaired_electrons": 3, "guest's_distance_from_that_site_in_r²SCAN_Å": 0.01, "masses_amu": {"Ni": 58.7, "Al": 27.0}, "1e20_per_cm3_as_percent_of_the_atoms": 0.23}, "series": ["Defects on Al's site in AlAs, at a charge of 0, as scatterers of heat", "Ni on Al's site in AlAs, at each charge, as a scatterer of heat", "Ni on Al's site in different crystals, at a charge of 0, as a scatterer of heat"], "method": {"programs": "VASP 6.6.1 for the forces, phono3py 4.13 for three-phonon scattering and the Boltzmann equation, FourPhonon 1.3 for four-phonon scattering, and our own scripts for the sum over the three lowest branches, isotope scattering (by Tamura's formula), relaxations, force constants and T-matrix", "steps": ["The defect's spin and starting structure were taken from a separate search of ours in VASP, among several structures. By that search's energies in r²SCAN, set against HSE06's band edges, this is its stable charge for Fermi levels from 0 to 0.87 eV above the valence-band top, in a gap of 2.09 eV.", "It was relaxed in r²SCAN in supercells of 64 and 216 sites, and from r²SCAN's structure in HSE06 and in PBEsol in 64, each at that method's own lattice constants, with its spin held. Since one k-point can distort a defect in the small supercell, r²SCAN relaxed it there with 4 symmetric ones, and the force that one alone then leaves was taken out of the other two methods' relaxations. Its distances and stretching constants are given for the large supercell in r²SCAN, and for the small one in the other two. ", "In each of those, force constants were calculated for the guest and its first neighbours, and for any far-moved or spin-bearing atoms and their neighbours, by moves of ±0.02 Å, with symmetry used for equivalent atoms. In r²SCAN's small supercell that was done for the nearest 17 atoms, out to about the second neighbours, and every method takes the outer ones' part from there. HSE06 and PBEsol take the change from the small supercell to the large one from r²SCAN. Further out, to about 11 Å, the change in the force constants comes from the defect's strain and the pure crystal's third-order constants.", "Each phonon's rate of scattering is the T-matrix's, which holds to all orders for one defect in an endless crystal (after Mingo and others, 2010). It's averaged over the defect's orientations, multiplied by the concentration, and added to the phonon's other rates. A rate that is given for a frequency is a weighted mean over the phonons within about 12% of it, each scaled to it as the fourth power (or within about 20% and as the square, for the pure crystal's). So near a sharp resonance it can be far from the rate at that very frequency. Mass and bonds interfere, so their separate parts don't add up to the whole. A resonance here is a frequency at which one scattering channel's phase shift rises through an odd multiple of π/2, where that channel scatters as strongly as it can. It may be sharp or very broad, and is counted only if the shift goes on by at least 0.1π before it falls back. The shifts are found with the crystal's spectrum smoothed over about 0.2% of its highest frequency, so a resonance that needs a sharper feature of that spectrum, such as a flat band's edge, isn't counted. In 200 tests on coarser grids of frequencies and wavevectors, 96% gave the same result within 3%. In the others the lowest resonance moved by up to 60%, or was found on only one grid.", "The pure crystal was relaxed in each method, at 0 K and with no thermal expansion. HSE06's was relaxed in r²SCAN with the hybrid's change in the forces and stress added, as found in a supercell of 64 atoms.", "Its harmonic force constants come from moving each atom by ±0.02 Å, in r²SCAN in a supercell of 216 atoms. HSE06's and PBEsol's are those, plus the method's own difference from r²SCAN in 64 atoms. Each supercell has one k-point, away from Γ, and a cutoff of 420 eV. The dipoles' long-range part has VASP's Born charges in PBEsol, and the electronic permittivity in r²SCAN from our DFT code. It's multiplied by 0.99 in HSE06 and 0.89 in PBEsol, as fitted to their distant force constants.", "Its third- and fourth-order constants were fitted to the forces in small, randomly shaken supercells, in r²SCAN and in PBEsol. HSE06 has no fit of its own. It takes r²SCAN's, with the third order multiplied by 1.01, the ratio of the two methods' cubic forces in one shaken supercell.", "The conductivity is the lattice's alone, with three-phonon, four-phonon and natural isotope scattering, and is a mean over directions unless one is named. Relaxation times were summed over a mesh of 29,791 wavevectors, except in the three lowest branches, which our own script summed over 6,000 distinct ones that crowd towards Γ. There the three- and four-phonon rates are interpolated, with the three-phonon ones near Γ calculated on meshes two and four times as fine. For longer waves than were calculated, both are taken to fall as the square of the frequency. What the full solution of the Boltzmann equation adds to the relaxation times' result was taken from a mesh of 9,261 wavevectors, and the tunnelling between branches was added."], "known_error": "This method missed our pass mark against measurements at 300 K. For 11 impurities that give few free carriers, r²SCAN's added thermal resistivity is typically off by a factor of 1.6, either way, where the mark was 1.5. The worst three are off by 2.5 to 3, and the conductivity itself typically by 22%. Of 21 pairs of their samples that differ clearly, 15 are in the right order. A twelfth impurity gave no result. The change in the force constants is cut off beyond the nearest atoms, in every method alike. Against r²SCAN's own forces for a frozen sound wave, on ten dopants, that put the bonds' part of the scattering off by about 10% in the middle of the acoustic band, and by a typical factor of 1.5 (2.7 at worst) at the lowest frequencies tested, either way. Against published calculations of 12 defects, r²SCAN's added resistivity is within 40% for nine. For three shallow dopants it's about two to four times smaller than theirs, which we haven't explained."}, "results": {"r²SCAN": {"mean_conductivity_at_300_K_W_per_m_K": {"pure": 99.9, "1e17 per cm³": 99.8, "1e18 per cm³": 98.8, "1e19 per cm³": 90.4, "1e20 per cm³": 57.5, "1e21 per cm³": 23.6}, "defects_per_cm3_that_lower_it_by": {"a tenth": 1.1e+19, "half": 1.5e+20}, "with_1e20_defects_per_cm3": {"fall_at_300_K_percent": 42, "added_thermal_resistivity_at_300_K_m_K_per_kW": 7.4, "conductivity_at_300_K_with_part_of_the_scattering_W_per_m_K": {"the change of mass alone": 72.6, "the change of the bonds alone": 75.5}, "other_conductivities_W_per_m_K": {"at 200 K": {"pure": 173, "with_defects": 82.7}, "at 400 K": {"pure": 68.4, "with_defects": 44.4}, "at 600 K": {"pure": 39.9, "with_defects": 30.1}, "with boundaries that limit free paths to 20 nm, at 300 K": {"pure": 9.52, "with_defects": 7.97}, "with boundaries that limit free paths to 100 nm, at 300 K": {"pure": 27.6, "with_defects": 19.0}, "with boundaries that limit free paths to 1000 nm, at 300 K": {"pure": 68.7, "with_defects": 39.0}}, "below_which_half_of_the_heat_is_carried_by_relaxation_times_at_300_K": {"frequency_THz": {"pure": 2.5}, "free_path_nm": {"pure": 350}}, "mean_scattering_rates_of_phonons_at_300_K_per_ns": {"0.5 THz": {"by_the_defects": 0.0092, "by_their_mass_alone": 0.0029, "by_their_bonds_alone": 0.0065, "in_the_pure_crystal": 1.0}, "1 THz": {"by_the_defects": 0.15, "by_their_mass_alone": 0.054, "by_their_bonds_alone": 0.1, "in_the_pure_crystal": 3.3}, "1.5 THz": {"by_the_defects": 0.83, "by_their_mass_alone": 0.38, "by_their_bonds_alone": 0.5, "in_the_pure_crystal": 4.8}, "2 THz": {"by_the_defects": 3.9, "by_their_mass_alone": 2.2, "by_their_bonds_alone": 1.4, "in_the_pure_crystal": 7.1}, "3 THz": {"by_the_defects": 35, "by_their_mass_alone": 15, "by_their_bonds_alone": 11, "in_the_pure_crystal": 18}, "4 THz": {"by_the_defects": 38, "by_their_mass_alone": 8.8, "by_their_bonds_alone": 28, "in_the_pure_crystal": 54}}}, "lowest_resonance": "none up to 4.5 THz, below which over 90% of the pure crystal's heat is carried", "the_guest's_neighbours": [{"to": "4 As", "distance_Å": 2.37, "stretching_constant_eV_per_Å2": 4.8}], "Al's_neighbours_in_the_pure_crystal": [{"to": "4 As", "distance_Å": 2.46, "stretching_constant_eV_per_Å2": 5.8}], "principal_stiffnesses_against_moving_that_atom_alone_eV_per_Å2": {"Ni": [8.5, 8.6, 8.6], "Al in the pure crystal": [10.1, 10.1, 10.1]}}, "HSE06": {"mean_conductivity_at_300_K_W_per_m_K": {"pure": 99.6, "1e17 per cm³": 99.4, "1e18 per cm³": 97.6, "1e19 per cm³": 84.3, "1e20 per cm³": 47.0, "1e21 per cm³": 18.0}, "defects_per_cm3_that_lower_it_by": {"a tenth": 5.8e+18, "half": 8.5e+19}, "with_1e20_defects_per_cm3": {"fall_at_300_K_percent": 53, "added_thermal_resistivity_at_300_K_m_K_per_kW": 11, "conductivity_at_300_K_with_part_of_the_scattering_W_per_m_K": {"the change of mass alone": 73.0, "the change of the bonds alone": 57.6}, "other_conductivities_W_per_m_K": {"at 200 K": {"pure": 173, "with_defects": 66.2}, "at 400 K": {"pure": 68.3, "with_defects": 37.1}, "at 600 K": {"pure": 40.2, "with_defects": 26.1}, "with boundaries that limit free paths to 20 nm, at 300 K": {"pure": 9.58, "with_defects": 7.39}, "with boundaries that limit free paths to 100 nm, at 300 K": {"pure": 27.6, "with_defects": 16.1}, "with boundaries that limit free paths to 1000 nm, at 300 K": {"pure": 68.2, "with_defects": 31.2}}, "below_which_half_of_the_heat_is_carried_by_relaxation_times_at_300_K": {"frequency_THz": {"pure": 2.5}, "free_path_nm": {"pure": 360}}, "mean_scattering_rates_of_phonons_at_300_K_per_ns": {"0.5 THz": {"by_the_defects": 0.014, "by_their_mass_alone": 0.0029, "by_their_bonds_alone": 0.011, "in_the_pure_crystal": 1.1}, "1 THz": {"by_the_defects": 0.24, "by_their_mass_alone": 0.055, "by_their_bonds_alone": 0.18, "in_the_pure_crystal": 3.3}, "1.5 THz": {"by_the_defects": 1.7, "by_their_mass_alone": 0.39, "by_their_bonds_alone": 0.97, "in_the_pure_crystal": 4.5}, "2 THz": {"by_the_defects": 28, "by_their_mass_alone": 2.3, "by_their_bonds_alone": 6.6, "in_the_pure_crystal": 7.2}, "3 THz": {"by_the_defects": 53, "by_their_mass_alone": 15, "by_their_bonds_alone": 44, "in_the_pure_crystal": 19}, "4 THz": {"by_the_defects": 47, "by_their_mass_alone": 8.9, "by_their_bonds_alone": 41, "in_the_pure_crystal": 46}}}, "lowest_resonance": "none up to 4.5 THz, below which over 90% of the pure crystal's heat is carried", "the_guest's_neighbours": [{"to": "1 As", "distance_Å": 2.39, "stretching_constant_eV_per_Å2": 5.1}, {"to": "3 As", "distance_Å": 2.4, "stretching_constant_eV_per_Å2": 4.2}], "Al's_neighbours_in_the_pure_crystal": [{"to": "4 As", "distance_Å": 2.46, "stretching_constant_eV_per_Å2": 5.9}], "principal_stiffnesses_against_moving_that_atom_alone_eV_per_Å2": {"Ni": [8.2, 8.2, 8.5], "Al in the pure crystal": [10.2, 10.2, 10.2]}}, "PBEsol": {"mean_conductivity_at_300_K_W_per_m_K": {"pure": 70.6, "1e17 per cm³": 70.6, "1e18 per cm³": 70.1, "1e19 per cm³": 66.2, "1e20 per cm³": 46.8, "1e21 per cm³": 20.1}, "defects_per_cm3_that_lower_it_by": {"a tenth": 1.7e+19, "half": 2.5e+20}, "with_1e20_defects_per_cm3": {"fall_at_300_K_percent": 34, "added_thermal_resistivity_at_300_K_m_K_per_kW": 7.2, "conductivity_at_300_K_with_part_of_the_scattering_W_per_m_K": {"the change of mass alone": 57.5, "the change of the bonds alone": 54.5}, "other_conductivities_W_per_m_K": {"at 200 K": {"pure": 122, "with_defects": 68.9}, "at 400 K": {"pure": 48.3, "with_defects": 35.3}, "at 600 K": {"pure": 28.2, "with_defects": 23.1}, "with boundaries that limit free paths to 20 nm, at 300 K": {"pure": 8.2, "with_defects": 6.87}, "with boundaries that limit free paths to 100 nm, at 300 K": {"pure": 21.5, "with_defects": 15.4}, "with boundaries that limit free paths to 1000 nm, at 300 K": {"pure": 47.8, "with_defects": 31.0}}, "below_which_half_of_the_heat_is_carried_by_relaxation_times_at_300_K": {"frequency_THz": {"pure": 2.1}, "free_path_nm": {"pure": 310}}, "mean_scattering_rates_of_phonons_at_300_K_per_ns": {"0.5 THz": {"by_the_defects": 0.018, "by_their_mass_alone": 0.0036, "by_their_bonds_alone": 0.015, "in_the_pure_crystal": 1.4}, "1 THz": {"by_the_defects": 0.3, "by_their_mass_alone": 0.073, "by_their_bonds_alone": 0.25, "in_the_pure_crystal": 3.4}, "1.5 THz": {"by_the_defects": 1.6, "by_their_mass_alone": 0.58, "by_their_bonds_alone": 1.4, "in_the_pure_crystal": 5.1}, "2 THz": {"by_their_mass_alone": 4.8, "in_the_pure_crystal": 14}, "3 THz": {"by_their_mass_alone": 11, "in_the_pure_crystal": 35}, "4 THz": {"by_the_defects": 44, "by_their_mass_alone": 7.9, "by_their_bonds_alone": 39, "in_the_pure_crystal": 43}}}, "lowest_resonance": "none up to 4.4 THz, below which over 90% of the pure crystal's heat is carried", "the_guest's_neighbours": [{"to": "4 As", "distance_Å": 2.34, "stretching_constant_eV_per_Å2": 5.1}], "Al's_neighbours_in_the_pure_crystal": [{"to": "4 As", "distance_Å": 2.46, "stretching_constant_eV_per_Å2": 5.8}], "principal_stiffnesses_against_moving_that_atom_alone_eV_per_Å2": {"Ni": [8.7, 8.8, 8.8], "Al in the pure crystal": [9.6, 9.6, 9.6]}}}, "structure": {"host": {"cell_in_Å": {"r²SCAN": {"a": 5.677}, "HSE06": {"a": 5.676}, "PBEsol": {"a": 5.682}}, "sites_in_r²SCAN": [["Al", "4a", 0.0, 0.0, 0.0], ["As", "4c", 0.25, 0.25, 0.25]], "starting_structure": "a measured one from the Crystallography Open Database"}, "the_guest's_place_in_r²SCAN_as_fractions_of_the_cell": [0.001, 0.001, 0.999], "nearby_atoms_in_r²SCAN_in_Å_from_the_guest_with_x_along_a_and_y_in_the_plane_of_a_and_b": [["Ni", 0.0, 0.0, 0.0], ["As", 1.37, 1.37, 1.38], ["As", -1.37, -1.37, 1.37], ["As", -1.38, 1.37, -1.37], ["As", 1.37, -1.38, -1.37], ["Al", 2.81, 2.81, 0.01], ["Al", -0.01, 2.81, -2.81], ["Al", 2.81, -0.01, -2.81], ["Al", -2.82, -2.82, 0.01], ["Al", -2.83, -0.01, -2.81], ["Al", 2.81, -0.01, 2.83], ["Al", -0.01, -2.82, 2.82], ["Al", 2.81, -2.83, 0.01], ["Al", -0.01, -2.83, -2.81], ["Al", -2.83, 2.81, 0.01], ["Al", -2.82, -0.01, 2.82], ["Al", -0.01, 2.81, 2.83]]}, "notes": {"on all the methods": ["These values are for this defect alone, spread at random, with no clusters or precipitates. The higher concentrations may be far more than the crystal can dissolve.", "Scattering by the defect's spin, or by its hopping between equivalent distortions, is left out.", "Spin–orbit coupling is left out.", "In r²SCAN, the added resistivity at 1e20 per cm³ changes by 0.72% without the finest mesh of wavevectors, by relaxation times, and by 0.65% if the second neighbours' own force constants come from the strain alone.", "The pure crystal's own force constants and scattering rates were calculated once beforehand, in 100 core-hours, which the runs below leave out."]}, "run_times": ["r²SCAN relaxation in VASP, 2 runs (64 to 216 atoms): 1,401 to 16,894 s each on 32 vCPUs (AMD EPYC).", "r²SCAN relaxation in VASP (64 atoms): 896 s on 16 vCPUs (Intel Xeon).", "r²SCAN force constants in VASP, 2 runs (64 atoms): 581 to 1,950 s each on 16 vCPUs (AMD EPYC).", "the change in the force constants, and the supercell's stability, 4 runs: 1 to 2 s each on 4 vCPUs (AMD EPYC, Intel Xeon).", "r²SCAN force constants in VASP, 3 runs (216 atoms): 8,946 to 13,255 s each on 32 vCPUs (AMD EPYC, Intel Xeon).", "the T-matrix, and the Boltzmann equation in phono3py, 3 runs: 282 to 339 s each on 16 vCPUs (AMD EPYC, Intel Xeon).", "the scattering's phase shifts, for any resonances, 3 runs: 60 to 72 s each on 16 vCPUs (AMD EPYC).", "HSE06 relaxation in VASP (64 atoms): 977 s on 16 vCPUs (Intel Xeon).", "HSE06 single point, with the orbitals' phases, in VASP (64 atoms): 361 s on 16 vCPUs (AMD EPYC).", "HSE06 force constants in VASP, 3 runs (64 atoms): 2,114 to 4,063 s each on 16 vCPUs (AMD EPYC, Intel Xeon).", "PBEsol relaxation in VASP (64 atoms): 141 s on 16 vCPUs (AMD EPYC).", "PBEsol force constants in VASP (64 atoms): 462 s on 16 vCPUs (AMD EPYC)."]}